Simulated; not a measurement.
{"formula": "Hf2S", "space_group": "P-3m1", "property": "phonon-limited electrical resistivity", "method": {"name": "Harmonic phonons and their coupling to the electrons by linear response in PBEsol, with spin–orbit coupling, and then the Boltzmann equation, whose result our own script scales to the converged plasma energy", "program": "dft", "known_error": "In our tests on 16 heavy metals it gave 0.6 to 1.3 times the measured resistivities, and typically 0.85 times."}, "notes": ["The mesh of phonons stands for a supercell 13 Å wide. The electrons' smearing of 0.4 eV, with which the phonons were calculated, can hide a weak charge-density wave. For the sums over the Fermi surface, the phonons and their coupling were interpolated onto a much denser mesh.", "The resistivity that is given without an axis is the inverse of the conductivity's mean over directions, the mean free path is a mean too, and the plasma energy a root mean square.", "In our tests on 19 superconductors, which were without spin–orbit coupling, λ in PBEsol missed the value inferred from experiment by a factor of 1.4 on average.", "It's in PBEsol since we don't run r²SCAN's linear response with spin–orbit coupling."], "caution": "Some of these results are doubtful; see the notes after them.", "values": {"resistivity_300K_microohm_cm": 25, "resistivity_by_axis_300K_microohm_cm": {"a": 36, "c": 15}, "resistivity_rise_300K_percent_per_K": 0.36, "resistivity_77K_microohm_cm": 4.1, "resistivity_of_8nm_wire_along_best_of_three_axes_300K_microohm_cm": 35, "current_weighted_mean_free_path_300K_nm": 12, "drude_lifetime_300K_fs": 19, "electronic_thermal_conductivity_by_wiedemann_franz_300K_W_per_m_K": 30, "plasma_energy_eV": 3.2, "plasma_energy_by_axis_eV": {"a": 2.7, "c": 4.1}, "root_mean_square_fermi_speed_1e6_m_per_s": 0.56, "states_of_both_spins_at_fermi_level_per_eV_per_atom": 0.24, "electron_phonon_coupling_lambda": 0.19, "transport_electron_phonon_coupling": 0.22, "phonon_energy_below_which_half_of_the_transport_coupling_lies_meV": 15, "phonon_energy_below_which_half_of_the_resistivity_at_77K_lies_meV": 14}, "structure": {"cell": {"a": 3.429, "c": 5.688}, "sites": [["Hf", "2d", "1/3", "2/3", 0.294], ["S", "1a", 0, 0, 0]], "relaxed_in": "r²SCAN", "starting_structure": "a calculated one from the Alexandria database"}, "ground_state": {"method": "r²SCAN", "program": "dft", "energy_above_hull_meV_per_atom": 30, "magnetic_order": "none"}, "notes_on_the_results": {"notes": ["The values aren't for the structure given, but for the one to which it relaxes again in PBEsol without spin–orbit coupling, where its volume is 2.7% smaller.", "In μΩ cm, the resistivity is 1207 times the transport coupling, λ_tr, over the square of the plasma energy in eV, times 0.96 for how fully 300 K excites the phonons, and times 1.00 for the rest: the current favours the states that scatter least, and the bands change within kT of the Fermi level. The rise with temperature and the value at 77 K are by Ziman's formula, which at 77 K lay 10 to 80% above the full Boltzmann equation in our tests.", "The wire is a square one along c, the best of three directions at right angles, whose walls scatter every electron diffusely. Wires in other directions may differ: in our two tests on cubic metals, they gave up to 7% more in NiAl, and about twice as much in ReO₃.", "The mean free path isn't scaled to the converged plasma energy, and its convergence with the mesh for the Fermi surface wasn't checked. With an eighth of the points on the mesh for the Fermi surface, the resistivity comes out within 1%, and the wire's differs by under 1%. The full mesh's density of states is within 3% of the converged one. The phonons' own mesh wasn't refined. At q = (0, 0, 0.5) and q = (0.5, 0, 0.5) in the reciprocal axes of the cell that is given, where a distortion would double the primitive cell, the phonons are merely interpolated, so an instability there could be missed.", "The remaining notes are on the crystal's structure and ground state.", "The crystal lies 30 meV per atom above another structure of this formula, one from the Materials Project in space group P6_3/mmc."]}, "run_times": {"this_property": ["PBEsol single point (3 atoms, 196 k-points): 2 s on 4 vCPUs (AMD EPYC 9R45).", "PBEsol relaxation, 2 runs (3 atoms): 6 s (847 k-points, 7 steps) and 30 s (4,356 k-points, 6 steps) on 4 vCPUs.", "PBEsol+SOC DFPT electron–phonon coupling with its ground state, Boltzmann resistivity and Eliashberg equations (3 atoms, 972 k-points, 36-point q-mesh, 18,432-point fine k- and q-mesh): 61 min on 60 vCPUs (Intel Xeon).", "Together these used 61 vCPU-hours."]}}